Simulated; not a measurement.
{"film": "amorphous In–Ga–Zn oxide (In:Ga:Zn = 2:1:3)", "defect": "one H in an oxygen vacancy", "method": "Plane-wave PAW DFT in VASP 6.6.1, with the potentials In_d, Ga_d_GW, Zn, O and H, at 450 eV, in a periodic amorphous cell of about 72 metal atoms, made self-consistent at the one k-point (¼, ¼, ¼). Each run begins with a rough one in PBEsol, which in a charged cell gives a BRMIX warning, as it starts from neutral atoms. Every run is a single point at a structure that r²SCAN relaxed in our DFT code, in a cell that a learned potential had quenched. A defect's structure is a minimum from a search about one site. It needn't be the lowest there, nor its charge the stable one. The cell has one defect for about 100 O, and a uniform background cancels any charge. Its O are matched to the perfect film's by the least movement, which also names any vacant site, and a distance from the defect is from the nearest of that site and its H. r²SCAN and LAK are meta-GGAs, and HSE06 is a screened hybrid. A hyperfine coupling, as ESR or ENDOR sees it, is between the cell's one unpaired electron and a nucleus, with the atoms at rest, scalar relativity and no spin–orbit coupling. It has an isotropic (Fermi contact) part and a dipolar one, and its principal values include both. The core's polarisation is included for O, and left out for the metals. The nuclear g-factors are 5.586 for ¹H, −0.758 for ¹⁷O, 1.231 for ¹¹⁵In, 1.344 for ⁶⁹Ga and 0.350 for ⁶⁷Zn, from PySCF's table. An atom's spin is that within its own sphere, so the atoms' spins add up to less than one, and H's small sphere holds only about 37% of a neutral H atom's. The spread is the share of the atoms over which the spin lies, by the participation ratio of their spins' sizes. The pattern's standard deviation is that in field of all the ESR lines together, resolved splittings included, from the couplings of all the cell's In, Ga and H, taken as those isotopes, over all directions, at a g of 2 and in a much greater field. It isn't one line's width, and where one nucleus gives most of it, ESR may see separate lines. In, Ga and Zn count as bonded to O within 2.65, 2.35 and 2.5 Å, and to H within 2.45, 2.2 and 2.25, and H to O within 1.3.", "film's_making": "The film is modelled by 7 cubic, periodic and stoichiometric cells of 162 atoms, with no surface and no hydrogen of their own. A learned potential cooled each from a melt, at 10 K/ps from 1,900 to 700 K, at no pressure. 3 more of this film's cells were dropped for beginning to crystallise. r²SCAN relaxed the cells to zero pressure, though a cube keeps a shear stress of about 1 GPa, and aged them: it put a vacancy (neutral, and +2) or a proton at each O, or a hydride beside each metal atom, relaxed, undid that and relaxed again, and kept any form that was over 0.04 eV lower with no O–O or metal–metal bond. A wider search can still find lower ones. A sputtered or ALD film isn't made so, and its structure may differ.", "known_errors": "Such a form is almost never the stable one, and many sites have none. Of about 2,100, 99% lay over the mean of the two neighbouring charges in HSE06, and a neutral H atom by 1.7 to 3.2 eV. In eight small radicals in r²SCAN, each element's largest principal values were on average within 3% of those of PySCF with all electrons. In another, whose spin lies in a p orbital of O, r²SCAN's isotropic part there was 50% too large, and HSE06's 4%. At a Zn with spin in its d shell, the core's term that is left out can exceed the isotropic coupling. In six defects' cells in r²SCAN, four k-points moved the largest isotropic coupling by at most 3%, though in three the gap closed, so a larger cell, which wasn't tried, might not hold the electron so. LAK's and HSE06's values are at r²SCAN's structure, and would differ at their own. No second code has repeated a film.", "lab_check": "Against the largest principal values at ten nuclei, of interstitial Zn in ZnSe, H in CaF₂, muonium in MgO and the radicals ZnH, GaO and InO, HSE06's median miss was 5%, with eight within 30%, which passes our bars of 15% and three quarters. r²SCAN's was 5%, and LAK's 6%. But the only Ga and In among them, in GaO and InO, were 46 and 68% too small in HSE06, 30 and 44% in r²SCAN, and 10 and 12% in LAK. We found no measured coupling of a vacancy, or in a film.", "series": "Hyperfine couplings: single H atoms in oxygen vacancies in amorphous In–Ga–Zn oxide (In:Ga:Zn = 2:1:3)", "cell": {"name": "cell 3, site 151", "atoms_with_no_defect": "In24 Ga12 Zn36 O90", "side_Å": 12.69, "film's_density_g/cm³": 6.06}, "charge": "0", "hydrogen_is": "H on metal", "metals_about_the_vacant_site_in_the_perfect_film": "In3", "atoms_within_4_Å_of_the_defect_or_described_below,_by_their_numbers_in_this_cell,_xyz_in_Å": "the vacant site: -2.78 0.40 0.66; H 161: 0.00 0.00 0.00; Zn 68: 1.49 0.31 -0.56; In 21: -0.70 -0.67 1.57; In 12: -2.76 2.53 0.66; O 110: -2.09 -1.91 0.40; O 78: -1.12 -0.33 -2.14; In 16: -2.95 -1.13 -1.46; Ga 28: -5.09 0.51 2.00; O 76: 1.08 2.06 -1.38; O 120: 1.23 -1.47 1.99; O 86: -4.81 2.29 1.40; O 77: -0.65 1.20 2.57; O 147: -4.54 -1.30 2.36; In 1: -0.66 1.63 -2.46; Ga 25: -3.65 -2.52 1.26; O 115: -5.93 0.21 0.32; O 141: -2.36 2.52 -1.68; O 125: 2.37 -0.71 -2.01; O 111: 3.15 0.52 0.54; O 127: -3.97 0.96 3.64; O 148: -4.51 -2.26 -0.39; Zn 67: 0.93 3.31 0.16; Zn 56: -2.10 1.72 3.79; Zn 52: -3.20 -0.94 3.83; O 152: -1.57 -1.60 3.23; O 79: -4.24 0.06 -2.52; O 130: -2.70 3.30 2.76; Zn 39: 2.92 -0.46 2.20; Zn 48: -6.17 2.12 -0.07; Zn 59: -0.52 -1.26 -3.67; O 158: -0.89 3.84 0.48; Zn 60: -3.85 1.90 -2.87; In 6: 1.09 1.88 3.55; In 4: -4.73 3.49 3.25; In 8: -1.78 -4.09 -0.80", "about_this_form": ["This form is a minimum in r²SCAN, but not in HSE06. Relaxing it in HSE06 in our DFT code led to another structure, with a move of 0.6 Å. All values here, HSE06's included, are at r²SCAN's structure.", "In r²SCAN this form's highest filled level lies over the conduction edge or within 0.3 eV of it, so in a larger cell the band may take its electrons."], "electrons": "one more than O²⁻, OH⁻, H⁻ and H₂ need", "spin's_spread": {"r²SCAN": 0.042, "LAK": 0.037, "HSE06": 0.03}, "atom_with_the_most_spin_in_its_sphere": {"r²SCAN": "In 12", "LAK": "In 12", "HSE06": "In 12"}, "nuclei,_which_are_any_H_and_the_atoms_with_the_most_spin_or_contact_density": [{"nucleus": "¹H of atom 161", "neighbours_(and_how_many_O_each_metal_has)": "Zn at 1.62 Å (3 O), In at 1.84 Å (4 O); nearest O at 2.44 and 2.70 Å", "spin_in_s,_p_and_d": {"r²SCAN": "0.009 0.000 0.000", "LAK": "0.008 0.000 0.000", "HSE06": "0.007 0.000 0.000"}, "isotropic_coupling_MHz": {"r²SCAN": 34.0, "LAK": 31.6, "HSE06": 26.8}, "principal_values_MHz": {"r²SCAN": [32.3, 32.6, 37.1], "LAK": [29.8, 30.1, 34.8], "HSE06": [24.8, 25.0, 30.5]}}, {"nucleus": "¹¹⁵In of atom 12", "neighbours": "O at 2.20, 2.20, 2.24, 2.28 and 2.37 Å; nearest metal Zn at 2.99 Å", "from_the_defect_Å": 2.13, "in_the_perfect_film": "O at 2.10, 2.19, 2.21, 2.22, 2.25 and 2.37 Å; nearest metal Zn at 3.00 Å", "moved_from_there_Å": 0.04, "spin_in_s,_p_and_d": {"r²SCAN": "0.146 0.067 0.002", "LAK": "0.161 0.074 -0.001", "HSE06": "0.176 0.068 0.004"}, "isotropic_coupling_MHz": {"r²SCAN": 4591, "LAK": 4769, "HSE06": 5050}, "principal_values_MHz": {"r²SCAN": [4522, 4525, 4725], "LAK": [4692, 4695, 4922], "HSE06": [4975, 4978, 5198]}}, {"nucleus": "¹⁷O of atom 86", "neighbours_(and_how_many_O_each_metal_has)": "Ga at 1.89 Å (5 O), Zn at 2.01 Å (4 O), In at 2.20 Å (5 O), In at 2.21 Å (5 O)", "from_the_defect_Å": 2.87, "in_the_perfect_film": "Ga at 1.92 Å (5 O), Zn at 1.98 Å (4 O), In at 2.18 Å (5 O), In at 2.19 Å (6 O)", "moved_from_there_Å": 0.04, "spin_in_s,_p_and_d": {"r²SCAN": "0.007 0.052 0.000", "LAK": "0.007 0.058 0.000", "HSE06": "0.008 0.054 0.000"}, "isotropic_coupling_MHz": {"r²SCAN": -59.5, "LAK": -62.1, "HSE06": -65.0}, "principal_values_MHz": {"r²SCAN": [-49.1, -49.2, -80.1], "LAK": [-51.3, -51.7, -83.3], "HSE06": [-53.7, -53.8, -87.4]}}, {"nucleus": "¹⁷O of atom 141", "neighbours_(and_how_many_O_each_metal_has)": "Zn at 2.00 Å (4 O), In at 2.07 Å (4 O), In at 2.28 Å (6 O), In at 2.37 Å (5 O)", "from_the_defect_Å": 3.18, "in_the_perfect_film": "Zn at 1.99 Å (4 O), In at 2.10 Å (4 O), In at 2.24 Å (6 O), In at 2.37 Å (6 O)", "moved_from_there_Å": 0.08, "spin_in_s,_p_and_d": {"r²SCAN": "0.008 0.043 0.000", "LAK": "0.008 0.051 0.000", "HSE06": "0.009 0.044 0.000"}, "isotropic_coupling_MHz": {"r²SCAN": -72.6, "LAK": -75.3, "HSE06": -78.6}, "principal_values_MHz": {"r²SCAN": [-64.2, -64.4, -89.3], "LAK": [-66.3, -66.4, -93.2], "HSE06": [-69.5, -69.7, -96.4]}}, {"nucleus": "⁶⁷Zn of atom 68", "neighbours": "O at 1.98, 1.98 and 2.00 Å; H at 1.62 Å; nearest metal Zn at 2.71 Å", "from_the_defect_Å": 1.62, "in_the_perfect_film": "O at 1.94, 1.95, 2.01 and 2.14 Å; nearest metal Zn at 2.74 Å", "moved_from_there_Å": 0.33, "spin_in_s,_p_and_d": {"r²SCAN": "0.002 0.005 0.002", "LAK": "0.002 0.005 0.001", "HSE06": "0.002 0.004 0.001"}, "isotropic_coupling_MHz": {"r²SCAN": 9.5, "LAK": 10.1, "HSE06": 10.1}, "principal_values_MHz": {"r²SCAN": [8.5, 8.7, 11.4], "LAK": [9.1, 9.3, 11.9], "HSE06": [9.3, 9.4, 11.7]}}, {"nucleus": "¹¹⁵In of atom 6", "neighbours": "O at 2.11, 2.20, 2.20, 2.26, 2.31 and 2.34 Å; nearest metal Zn at 3.20 Å", "from_the_defect_Å": 4.17, "in_the_perfect_film": "O at 2.10, 2.21, 2.22, 2.28, 2.28 and 2.30 Å; nearest metal Zn at 3.13 Å", "moved_from_there_Å": 0.09, "spin_in_s,_p_and_d": {"r²SCAN": "0.005 0.002 0.000", "LAK": "0.005 0.002 0.000", "HSE06": "0.005 0.002 0.000"}, "isotropic_coupling_MHz": {"r²SCAN": 164, "LAK": 144, "HSE06": 149}, "principal_values_MHz": {"r²SCAN": [162, 162, 168], "LAK": [141, 141, 149], "HSE06": [147, 147, 154]}}, {"nucleus": "¹¹⁵In of atom 4", "neighbours": "O at 2.10, 2.13, 2.15, 2.17 and 2.21 Å; nearest metal In at 3.20 Å", "from_the_defect_Å": 4.49, "in_the_perfect_film": "O at 2.10, 2.11, 2.16, 2.17 and 2.18 Å; nearest metal In at 3.21 Å", "moved_from_there_Å": 0.07, "spin_in_s,_p_and_d": {"r²SCAN": "0.005 0.000 0.001", "LAK": "0.004 0.000 0.001", "HSE06": "0.005 0.000 0.001"}, "isotropic_coupling_MHz": {"r²SCAN": 146, "LAK": 114, "HSE06": 137}, "principal_values_MHz": {"r²SCAN": [145, 146, 147], "LAK": [113, 114, 115], "HSE06": [136, 137, 139]}}, {"nucleus": "¹¹⁵In of atom 8", "neighbours": "O at 2.06, 2.07, 2.12, 2.28 and 2.51 Å; nearest metal Ga at 2.90 Å", "from_the_defect_Å": 4.53, "in_the_perfect_film": "O at 2.06, 2.10, 2.13, 2.22 and 2.37 Å; nearest metal Ga at 2.94 Å", "moved_from_there_Å": 0.05, "spin_in_s,_p_and_d": {"r²SCAN": "0.003 0.000 0.000", "LAK": "0.002 0.000 0.000", "HSE06": "0.002 0.000 0.000"}, "isotropic_coupling_MHz": {"r²SCAN": 97.5, "LAK": 69.2, "HSE06": 59.3}, "principal_values_MHz": {"r²SCAN": [96.9, 97.0, 98.7], "LAK": [68.4, 68.6, 70.5], "HSE06": [58.6, 58.7, 60.6]}}], "ESR_pattern's_standard_deviation_mT": {"whole": {"r²SCAN": 472.1, "LAK": 490.1, "HSE06": 518.9}, "without_the_nucleus_that_adds_most": {"r²SCAN": 29.7, "LAK": 23.1, "HSE06": 25.4}}, "run_times": ["r²SCAN single point with spin, and hyperfine couplings, in VASP (162 atoms): 1,511 s on 16 vCPUs (Intel Xeon).", "LAK single point with spin, and hyperfine couplings, in VASP (162 atoms): 1,848 s on 16 vCPUs (Intel Xeon).", "HSE06 single point with spin, and hyperfine couplings, in VASP (162 atoms): 4,675 s on 32 vCPUs (AMD EPYC)."]}